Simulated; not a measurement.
{"formula": "MgNiSn3", "space_group": "Cmmm", "property": "Mössbauer parameters", "of": {"nucleus": "119Sn"}, "method": {"name": "r²SCAN", "program": "dft", "known_error": "In our tests its isomer shifts missed 27 measured ones by 0.12 mm/s on average, and its splittings were typically a quarter off, and too large for tin(II)."}, "notes": ["The parameters are for atoms at rest. Velocities are for the γ ray of 23.87 keV. The splitting has the sign of eQVzz, for the excited level's tabulated quadrupole moment Q of −132 mb (Stone, IAEA, INDC(NDS)-0833, 2021). A site's number counts its element's sites in the structure's order.", "The isomer shift is against CaSnO₃ or SnO₂, from the density at the nucleus by a straight line that is fitted to the measured shifts of 27 sites. How well it ranks similar crystals hasn't been tested.", "Spin–orbit coupling is left out, which can move the gradients at and beside Sn. In our tests it moved some heavy elements' by next to nothing, and Bi's in Bi₂Se₃ by over half.", "The remaining notes are on the crystal's structure and ground state.", "r²SCAN puts grey tin, the reference for Sn, about 0.1 eV per atom too far below white tin, the metal (against the real difference in Mehl et al., arXiv:2010.07168). So a metal's formation energy can be about 0.1 eV too high for each Sn atom, as our fit to measured intermetallics also finds, with a wide scatter. That changes its energy above the hull only where elemental Sn is a competing phase."], "values": {"sites": {"Sn1": {"isomer_shift_mm_per_s": 2.01, "quadrupole_splitting_mm_per_s": -1.16, "Vzz_1e21_V_per_m2": 13.8, "asymmetry": 0.33, "Vzz_axis": "along a"}, "Sn2": {"isomer_shift_mm_per_s": 1.99, "quadrupole_splitting_mm_per_s": -1.13, "Vzz_1e21_V_per_m2": 13.2, "asymmetry": 0.42, "Vzz_axis": "along c"}, "Sn3": {"isomer_shift_mm_per_s": 2.08, "quadrupole_splitting_mm_per_s": 1.34, "Vzz_1e21_V_per_m2": -15.3, "asymmetry": 0.58, "Vzz_axis": "along b (towards a neighbouring Ni)"}}, "mean_isomer_shift_mm_per_s": 2.03}, "structure": {"cell": {"a": 4.366, "b": 24.291, "c": 4.364}, "sites": [["Mg", "4i", 0, 0.16, 0], ["Ni", "4j", 0, 0.3872, 0.5], ["Sn", "4i", 0, 0.4404, 0], ["Sn", "4j", 0, 0.0601, 0.5], ["Sn", "4j", 0, 0.2868, 0.5]], "relaxed_in": "r²SCAN", "starting_structure": "a guess, made by putting other elements into a known structure and scaling its cell"}, "ground_state": {"method": "r²SCAN", "program": "dft", "energy_above_hull_meV_per_atom": 171, "magnetic_order": "none"}, "notes_on_the_results": {"notes": ["By Löwdin's projections, Sn1's valence shell holds 1.48 s and 2.84 p electrons, of which the p orbital along the axis of Vzz holds 0.88 electrons, and the two across it 0.98 each on average; Sn2's valence shell holds 1.48 s and 2.85 p electrons, of which the p orbital along the axis of Vzz holds 0.88 electrons, and the two across it 0.98 each on average; Sn3's valence shell holds 1.55 s and 3.16 p electrons, of which the p orbital along the axis of Vzz holds 1.09 electrons, and the two across it 1.04 each on average. These counts move charge from anions to cations, so they compare only between sites with like neighbours, and to about 0.03 electron. In our tests an imbalance of under 0.2 electron followed the gradient poorly. In a few test crystals an s electron was worth about +3.6 mm/s of shift, and a p electron −0.4."]}, "run_times": {"this_property": ["r²SCAN single point with electric field gradients, 2 runs (10 atoms): 12 s (810 k-points) and 26 s (1,760 k-points) on 16 vCPUs (AMD EPYC).", "r²SCAN single point (10 atoms, 495 k-points): 14 s on 16 vCPUs (AMD EPYC).", "Together these used 14 vCPU-minutes."]}}